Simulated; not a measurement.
{"film": "amorphous In–Ga–Zn oxide (In:Ga:Zn = 10:1:1)", "defect": "none", "method": "Plane-wave PAW DFT in VASP 6.6.1, with the potentials In_d, Ga_d_GW, Zn, O and H, at 450 eV, in a periodic amorphous cell of about 72 metal atoms, made self-consistent at the one k-point (¼, ¼, ¼). Each run begins with a rough one in PBEsol, which in a charged cell gives a BRMIX warning, as it starts from neutral atoms. Every run is a single point at a structure that r²SCAN relaxed in our DFT code, in a cell that a learned potential had quenched. r²SCAN and LAK are meta-GGAs, and HSE06 is a screened hybrid. A quadrupole coupling, as NMR sees it, is C_Q = eQV_zz/h, where V_zz is the largest principal value in size of the electric field gradient at the nucleus, with the atoms at rest and no spin. η is that tensor's asymmetry, from 0 to 1, and near 1 the sign of C_Q means little. Q is 2.85783 for ²H, −25.58 for ¹⁷O, 772 for ¹¹⁵In, 107 for ⁷¹Ga and 122 for ⁶⁷Zn, in mb (Pyykkö, Mol. Phys. 116, 1328, 2018), the last good to 8%. The cores are frozen, so their polarisation is left out. Semicore r²SCAN frees the s and p shells under the metals' d shells, with their _sv_GW potentials at 520 eV. In, Ga and Zn count as bonded to O within 2.65, 2.35 and 2.5 Å, and to H within 2.45, 2.2 and 2.25, and H to O within 1.3.", "film's_making": "The film is modelled by 7 cubic, periodic and stoichiometric cells of 177 atoms, with no surface and no hydrogen of their own. A learned potential cooled each from a melt, at 30 K/ps from 1,900 to 700 K, at no pressure. Most compositions were cooled more slowly, but those like this one then tend to crystallise. 1 more of this film's cells was dropped for beginning to crystallise. r²SCAN relaxed the cells to zero pressure, though a cube keeps a shear stress of about 1 GPa, and aged them: it put a vacancy (neutral, and +2) or a proton at each O, or a hydride beside each metal atom, relaxed, undid that and relaxed again, and kept any form that was over 0.04 eV lower with no O–O or metal–metal bond. A wider search can still find lower ones. A sputtered or ALD film isn't made so, and its structure may differ.", "known_errors": "Against PySCF's r²SCAN with all electrons in 11 small molecules, the gradients at In, Ga and Zn were on average 10 to 12% too small with the usual potentials, and 2 to 4% with semicore ones, which free the next s and p shells. With either they were about 4% too small at O, and 3% too large at H. In four cells of amorphous InGaZnO₄, semicore potentials raised In's by 10%, Ga's by 9% and Zn's by 4%. No value here is corrected for that. In five defects' cells with the usual potentials, a cutoff of 600 eV or four k-points moved an element's in r²SCAN by under 1% on average. No larger cell was tried, and no second code has repeated a film.", "lab_check": "Against seven measured couplings of Zn, Ga and O in crystalline oxides and hydroxides, r²SCAN's median miss was 20%, which misses our bar of 15%, LAK's 20% and HSE06's 18%. r²SCAN's were 20 to 26% too small at three Ga, 43% at the one Zn, and up to 17% too large at three O. With semicore potentials, which we tried afterwards, its median miss was 18%. We found none at In or H, or in a film.", "series": "Quadrupole couplings: perfect cells of amorphous In–Ga–Zn oxide (In:Ga:Zn = 10:1:1)", "cell": {"name": "cell 6", "atoms": "In60 Ga6 Zn6 O105", "side_Å": 13.31, "film's_density_g/cm³": 6.57}, "¹¹⁵In": {"columns": "the atom (and its neighbours), its shortest and longest bonds in Å, C_Q in MHz in r²SCAN, LAK, HSE06 and semicore r²SCAN, and η in r²SCAN", "rows": ["0 (6 O) 2.07 2.48 196 196 205 208 0.97", "1 (4 O) 2.06 2.15 308 305 330 346 0.36", "2 (6 O) 2.08 2.60 -199 -197 -213 -216 0.92", "3 (5 O) 2.03 2.42 -330 -326 -349 -350 0.12", "4 (6 O) 2.08 2.38 -239 -237 -251 -253 0.61", "5 (6 O) 2.07 2.26 -90 -90 -94 93 0.81", "6 (5 O) 2.03 2.22 199 197 207 211 0.65", "7 (6 O) 2.09 2.40 262 259 275 281 0.29", "8 (6 O) 2.08 2.35 -211 -210 -221 -235 0.92", "9 (5 O) 2.02 2.27 -108 -105 -113 -109 0.74", "10 (5 O) 2.09 2.24 339 335 354 356 0.47", "11 (6 O) 2.13 2.23 91 89 98 95 0.98", "12 (6 O) 2.12 2.27 184 182 192 207 0.64", "13 (6 O) 2.10 2.33 -232 -228 -244 -251 0.55", "14 (5 O) 2.05 2.23 330 327 345 356 0.65", "15 (6 O) 2.06 2.48 322 319 338 354 0.82", "16 (6 O) 2.10 2.32 211 209 223 231 0.69", "17 (7 O) 2.10 2.56 -198 -196 -210 -215 0.23", "18 (5 O) 2.06 2.30 -190 -187 -202 -203 0.36", "19 (6 O) 2.06 2.51 -342 -340 -361 -364 0.72", "20 (5 O) 2.06 2.45 151 149 159 162 0.71", "21 (5 O) 2.13 2.30 191 189 201 219 0.58", "22 (5 O) 2.07 2.18 -129 -128 -135 -138 0.39", "23 (5 O) 2.01 2.33 -440 -436 -466 -464 0.70", "24 (5 O) 2.09 2.30 -251 -247 -265 -287 0.34", "25 (5 O) 2.11 2.17 251 248 267 284 0.25", "26 (5 O) 2.12 2.18 298 294 314 339 0.44", "27 (5 O) 2.06 2.25 -222 -221 -234 -241 0.75", "28 (6 O) 2.11 2.41 336 333 354 360 0.61", "29 (5 O) 2.11 2.33 175 172 185 191 0.93", "30 (6 O) 2.09 2.58 286 284 300 301 0.39", "31 (6 O) 2.04 2.43 -269 -268 -284 -286 0.54", "32 (6 O) 2.12 2.19 87 86 92 97 0.48", "33 (6 O) 2.12 2.50 -245 -241 -259 -267 0.83", "34 (6 O) 2.09 2.40 -143 -142 -151 -162 0.57", "35 (6 O) 2.10 2.28 -180 -180 -188 179 0.92", "36 (5 O) 2.09 2.20 264 260 281 303 0.59", "37 (6 O) 2.09 2.35 -178 -179 -187 -180 0.47", "38 (5 O) 2.06 2.19 130 128 136 141 0.97", "39 (6 O) 2.10 2.36 170 168 178 187 0.56", "40 (5 O) 2.03 2.31 -162 -160 -171 -170 0.76", "41 (5 O) 2.07 2.27 -87 -87 -93 -94 0.93", "42 (5 O) 2.02 2.19 -88 -88 -93 -93 0.70", "43 (6 O) 2.10 2.37 -185 -183 -194 -200 0.86", "44 (6 O) 2.04 2.35 267 264 283 289 0.90", "45 (4 O) 2.03 2.12 -232 -229 -246 -251 0.58", "46 (6 O) 2.13 2.42 -178 -177 -189 -188 0.80", "47 (5 O) 2.05 2.24 -134 -133 -141 -145 0.79", "48 (6 O) 2.07 2.29 -159 -158 -168 -172 0.60", "49 (6 O) 2.12 2.50 158 157 165 165 0.79", "50 (5 O) 2.09 2.17 -166 -165 -175 -174 0.84", "51 (6 O) 2.11 2.28 168 167 175 182 0.83", "52 (6 O) 2.13 2.27 -129 -128 -135 -152 0.84", "53 (5 O) 2.04 2.32 -196 -194 -205 -203 0.77", "54 (6 O) 2.09 2.49 256 253 270 285 0.33", "55 (5 O) 2.06 2.28 177 176 182 202 0.41", "56 (6 O) 2.08 2.34 -219 -218 -233 -233 0.70", "57 (6 O) 2.07 2.48 167 163 177 179 0.32", "58 (6 O) 2.07 2.30 -224 -222 -235 -227 0.75", "59 (5 O) 2.05 2.30 337 334 354 368 0.68"], "mean_size_of_C_Q_MHz": {"all": {"r²SCAN": 211, "LAK": 209, "HSE06": 222, "semicore r²SCAN": 228}, "the 25 with 5 O": {"r²SCAN": 214, "LAK": 211, "HSE06": 225, "semicore r²SCAN": 232}, "the 32 with 6 O": {"r²SCAN": 206, "LAK": 204, "HSE06": 217, "semicore r²SCAN": 221}}}, "⁷¹Ga": {"columns": "the atom (and its neighbours), its shortest and longest bonds in Å, C_Q in MHz in r²SCAN, LAK, HSE06 and semicore r²SCAN, and η in r²SCAN", "rows": ["60 (4 O) 1.80 1.90 11.8 11.8 12.4 12.9 0.92", "61 (4 O) 1.80 1.87 15.4 15.4 15.9 16.7 0.31", "62 (4 O) 1.82 1.88 12.2 12.1 12.4 13.6 0.68", "63 (5 O) 1.91 2.02 18.8 19.0 19.5 20.4 0.91", "64 (4 O) 1.85 1.91 18.0 18.0 18.7 19.7 0.71", "65 (5 O) 1.89 2.00 23.5 23.6 24.2 25.8 0.21"], "mean_size_of_C_Q_MHz": {"all": {"r²SCAN": 16.6, "LAK": 16.7, "HSE06": 17.2, "semicore r²SCAN": 18.2}, "the 4 with 4 O": {"r²SCAN": 14.3, "LAK": 14.3, "HSE06": 14.8, "semicore r²SCAN": 15.7}}}, "⁶⁷Zn": {"columns": "the atom (and its neighbours), its shortest and longest bonds in Å, C_Q in MHz in r²SCAN, LAK, HSE06 and semicore r²SCAN, and η in r²SCAN", "rows": ["66 (4 O) 1.90 2.01 -16.4 -16.8 -17.3 -17.6 0.57", "67 (4 O) 1.92 2.02 -17.6 -17.9 -18.4 -18.4 0.87", "68 (5 O) 2.02 2.27 16.7 17.2 16.7 17.7 0.52", "69 (4 O) 1.91 2.05 25.0 25.4 25.4 26.7 0.19", "70 (5 O) 2.01 2.44 -16.2 -16.6 -16.7 -16.2 0.89", "71 (4 O) 1.89 1.96 20.0 20.3 20.5 20.3 0.95"], "mean_size_of_C_Q_MHz": {"all": {"r²SCAN": 18.7, "LAK": 19.0, "HSE06": 19.1, "semicore r²SCAN": 19.5}, "the 4 with 4 O": {"r²SCAN": 19.8, "LAK": 20.1, "HSE06": 20.4, "semicore r²SCAN": 20.8}}}, "¹⁷O": {"columns": "the atom (and its neighbours), its shortest and longest bonds in Å, C_Q in MHz in r²SCAN, LAK, HSE06 and semicore r²SCAN, and η in r²SCAN", "rows": ["72 (In3) 2.09 2.23 5.36 4.90 5.71 5.36 0.30", "73 (In3Zn) 2.02 2.16 -1.19 -1.16 -1.27 -1.18 0.92", "74 (In3) 2.07 2.09 4.86 4.36 5.22 4.85 0.44", "75 (In3Ga) 1.91 2.30 3.35 3.19 3.45 3.35 0.83", "76 (In3) 2.10 2.18 2.42 2.26 2.48 2.41 0.18", "77 (In4) 2.12 2.38 1.50 1.47 1.51 1.49 0.89", "78 (In3Ga) 1.87 2.56 3.38 3.15 3.57 3.39 0.26", "79 (In4) 2.11 2.42 -2.33 -2.14 -2.49 -2.33 0.66", "80 (In2Zn2) 2.01 2.20 -2.53 2.28 -2.70 2.53 1.00", "81 (In4) 2.16 2.58 3.38 3.03 3.67 3.37 0.42", "82 (In2Ga) 1.92 2.13 4.33 3.97 4.65 4.33 0.91", "83 (In2GaZn) 1.89 2.42 4.05 3.82 4.20 4.05 0.75", "84 (In3) 2.01 2.19 -3.59 -3.27 -3.84 -3.57 0.70", "85 (In3) 2.04 2.11 5.53 5.16 5.80 5.52 0.32", "86 (In3Zn) 2.17 2.44 -1.53 -1.56 -1.56 -1.52 0.92", "87 (In4) 2.09 2.35 -2.91 -2.80 -3.01 -2.87 0.66", "88 (In4) 2.06 2.38 3.20 2.97 3.38 3.19 0.88", "89 (In3Zn) 1.95 2.50 4.24 3.91 4.49 4.25 0.43", "90 (In3) 2.04 2.12 5.48 5.10 5.78 5.46 0.22", "91 (InGaZn) 1.80 2.12 5.36 4.99 5.55 5.35 0.86", "92 (In2Ga) 1.80 2.10 5.26 4.84 5.54 5.26 0.44", "93 (In2Ga) 1.87 2.51 4.17 3.86 4.44 4.17 0.78", "94 (In3) 2.02 2.11 3.95 3.45 4.31 3.94 0.35", "95 (In4) 2.11 2.18 2.03 1.95 2.08 2.01 0.83", "96 (In3Zn) 1.97 2.34 -1.74 1.66 -1.90 -1.74 0.94", "97 (In4) 2.03 2.50 -2.89 -2.65 -3.12 -2.88 0.52", "98 (In3) 2.08 2.22 4.21 3.91 4.46 4.20 0.14", "99 (In4) 2.05 2.29 1.58 1.47 1.67 1.58 0.74", "100 (In3Zn) 2.05 2.40 -2.57 -2.36 -2.78 -2.56 0.75", "101 (In3) 2.07 2.15 2.92 2.61 3.18 2.92 0.86", "102 (In3) 2.07 2.12 -4.93 -4.67 -5.15 -4.91 0.93", "103 (In3Zn) 1.95 2.29 -1.32 -1.25 -1.33 -1.30 0.46", "104 (In4) 2.11 2.35 3.32 3.12 3.47 3.34 0.33", "105 (In4) 2.13 2.30 -1.27 -1.27 -1.27 -1.27 0.43", "106 (In2Zn) 1.91 2.14 -2.86 -2.66 -3.06 -2.85 0.63", "107 (In3Ga) 1.90 2.41 2.34 -2.25 2.43 2.33 0.99", "108 (In3Zn) 1.99 2.29 2.06 1.96 2.25 2.06 0.79", "109 (In4) 2.14 2.43 -3.08 -2.90 -3.28 -3.06 0.90", "110 (In4) 2.10 2.45 2.48 2.36 2.58 2.47 0.70", "111 (In4) 2.12 2.30 -1.62 -1.49 -1.70 -1.60 0.56", "112 (In4) 2.12 2.49 -3.31 -3.14 -3.48 -3.28 0.41", "113 (In3Zn) 2.13 2.27 2.79 2.53 3.04 2.78 0.84", "114 (In3) 2.06 2.12 4.38 3.94 4.73 4.38 0.19", "115 (In3Ga) 1.94 2.21 -2.12 -2.12 -2.10 -2.13 0.47", "116 (In3) 2.06 2.12 4.81 4.46 5.06 4.80 0.86", "117 (In4) 2.10 2.32 -2.30 -2.11 -2.46 -2.27 0.60", "118 (In4) 2.25 2.40 -3.08 -2.88 -3.30 -3.08 0.84", "119 (In3Zn) 1.90 2.37 -2.13 -2.02 -2.11 -2.10 0.32", "120 (In4) 2.07 2.33 1.63 1.42 1.76 1.62 0.56", "121 (In4) 2.09 2.30 1.90 1.76 2.01 1.86 0.59", "122 (Ga2Zn) 1.86 1.97 4.59 4.32 4.71 4.59 0.21", "123 (In3Ga) 2.00 2.34 -2.71 -2.50 -2.90 -2.68 0.80", "124 (In4) 2.14 2.32 -2.73 -2.53 -2.92 -2.70 0.70", "125 (In4) 2.10 2.27 2.20 2.12 2.24 2.17 0.47", "126 (In3Ga) 2.00 2.36 1.65 1.51 1.74 1.65 0.17", "127 (In4) 2.12 2.21 2.10 2.04 2.15 2.09 0.71", "128 (In2Zn2) 2.02 2.26 -2.08 -1.91 2.24 -2.06 0.97", "129 (In3Ga) 1.85 2.40 -2.76 -2.61 -2.86 -2.77 0.29", "130 (In4) 2.13 2.28 1.43 1.29 1.54 1.41 0.13", "131 (In3Zn) 2.02 2.30 2.79 2.53 2.96 2.77 0.63", "132 (In4) 2.07 2.22 2.65 2.51 2.74 2.63 0.82", "133 (In4) 2.09 2.60 -2.21 -2.00 -2.39 -2.19 0.59", "134 (In3) 2.09 2.12 4.94 4.49 5.26 4.92 0.49", "135 (In2Ga) 1.80 2.12 4.86 4.44 5.16 4.86 0.67", "136 (In3Ga) 1.99 2.48 -3.01 2.89 -3.15 -3.00 0.98", "137 (In2Ga) 2.02 2.18 4.69 4.40 4.90 4.69 0.14", "138 (InGa2) 1.82 2.10 6.52 6.12 6.74 6.54 0.08", "139 (In3) 2.05 2.12 4.42 4.08 4.67 4.41 0.69", "140 (In4) 2.13 2.45 2.32 2.21 2.41 2.30 0.74", "141 (In4) 2.12 2.48 2.73 2.47 2.99 2.73 0.24", "142 (In4) 2.15 2.33 -1.58 -1.47 -1.67 -1.57 0.44", "143 (In3) 2.08 2.14 -5.19 -4.88 -5.47 -5.16 0.96", "144 (In4) 2.13 2.31 -1.75 -1.65 -1.87 -1.75 0.37", "145 (In2Ga) 1.85 2.13 4.79 4.37 5.09 4.79 0.45", "146 (In3) 2.11 2.26 2.12 -1.98 2.25 2.11 0.96", "147 (In3Zn) 2.03 2.28 -2.78 -2.67 -2.94 -2.76 0.55", "148 (In2Ga) 1.88 2.25 4.54 4.27 4.74 4.54 0.23", "149 (In4) 2.14 2.28 3.50 3.23 3.77 3.50 0.23", "150 (In3Zn) 1.89 2.25 -1.34 -1.27 -1.36 -1.32 0.71", "151 (In4) 2.09 2.21 2.08 2.02 2.18 2.07 0.77", "152 (In3Ga) 1.82 2.46 -2.87 -2.77 -2.95 -2.87 0.93", "153 (In4) 2.11 2.31 -2.07 -2.03 -2.11 -2.07 0.55", "154 (InGa2) 1.87 2.07 5.85 5.37 6.13 5.85 0.29", "155 (In3) 2.07 2.11 3.20 2.89 3.41 3.20 0.28", "156 (In3) 2.06 2.24 -3.73 -3.51 -3.93 -3.72 0.79", "157 (In3Ga) 1.95 2.20 3.47 3.29 3.56 3.48 0.53", "158 (In4) 2.17 2.28 -2.01 -1.90 -2.10 -2.00 0.71", "159 (In2Zn2) 1.92 2.24 1.57 1.56 1.59 1.56 0.36", "160 (In4) 2.04 2.24 -1.37 -1.22 -1.52 -1.35 0.46", "161 (In4) 2.10 2.28 -1.70 -1.55 -1.84 -1.69 0.84", "162 (In3Zn) 2.03 2.35 1.48 1.36 1.61 1.46 0.86", "163 (In3Zn) 1.96 2.18 -2.74 -2.60 -2.89 -2.73 0.52", "164 (In3) 2.09 2.18 2.49 2.24 2.67 2.50 0.72", "165 (In4) 2.13 2.39 2.03 1.85 2.21 2.02 0.57", "166 (In4) 2.13 2.28 -1.82 -1.72 -1.91 -1.80 0.46", "167 (In2Zn) 2.02 2.12 2.77 2.55 2.97 2.77 0.45", "168 (In3Zn) 2.01 2.20 4.91 4.63 5.15 4.90 0.14", "169 (In2Ga) 1.91 2.25 4.77 4.48 5.03 4.78 0.51", "170 (In4) 2.09 2.24 3.28 3.10 3.40 3.25 0.28", "171 (In4) 2.09 2.30 2.91 2.75 3.02 2.88 0.21", "172 (In3) 2.07 2.12 2.45 2.17 2.69 2.44 0.41", "173 (In3) 2.05 2.19 3.41 3.20 3.56 3.40 0.60", "174 (In4) 2.13 2.35 -3.59 -3.45 -3.72 -3.57 0.97", "175 (In3) 2.03 2.16 4.24 3.94 4.41 4.25 0.56", "176 (In4) 2.03 2.48 2.17 1.98 2.35 2.17 0.39"], "mean_size_of_C_Q_MHz": {"all": {"r²SCAN": 3.06, "LAK": 2.85, "HSE06": 3.23, "semicore r²SCAN": 3.05}, "the 36 with 3 metals": {"r²SCAN": 4.28, "LAK": 3.95, "HSE06": 4.52, "semicore r²SCAN": 4.27}, "the 69 with 4 metals": {"r²SCAN": 2.43, "LAK": 2.28, "HSE06": 2.56, "semicore r²SCAN": 2.42}}}, "run_times": ["r²SCAN ground state, with core levels and field gradients, in VASP (177 atoms): 793 s on 16 vCPUs (AMD EPYC).", "LAK ground state, with core levels and field gradients, in VASP (177 atoms): 716 s on 16 vCPUs (Intel Xeon).", "HSE06 ground state, with core levels and field gradients, in VASP (177 atoms): 2,960 s on 16 vCPUs (AMD EPYC).", "semicore r²SCAN ground state, with core levels and field gradients, in VASP (177 atoms): 1,909 s on 16 vCPUs (AMD EPYC)."]}